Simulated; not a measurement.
{"formula": "ZrGeCl6", "space_group": "C2/m", "property": "Bader charges", "method": {"name": "r²SCAN+rVV10, with Bader's analysis of the density", "program": "our DFT code", "known_error": "In our tests on over 100 crystals, our DFT code's and VASP's mean charges of an element differed by 0.01 e in the median, and by about 0.3 e at most, in perchlorates, where our DFT code's match a calculation with all the electrons."}, "notes": ["A Bader charge is not an oxidation state: in a salt it's usually smaller, and in an alloy it also counts how the atoms share the space.", "Our own script averages the atoms' charges, and gives any maximum of the density on a bond between two like atoms of a non-metal or metalloid to those atoms.", "The remaining notes are on the crystal's structure and ground state.", "The gap of a halide in r²SCAN+rVV10 is typically 25 to 35% too narrow, by our tests."], "structure": {"cell": {"a": 6.373, "b": 10.812, "c": 6.348, "beta": 107.06}, "sites": [["Zr", "2a", 0, 0, 0], ["Ge", "2d", 0, 0.5, 0.5], ["Cl", "4i", 0.246, 0, 0.7646], ["Cl", "8j", 0.2329, 0.1589, 0.2405]], "relaxed_in": "r²SCAN+rVV10", "starting_structure": "a calculated one from the Alexandria database"}, "values": {"mean_charges_e": {"Zr": 2.43, "Ge": 1.24, "Cl": -0.61}, "mean_basin_volumes_Å3": {"Zr": 11.8, "Ge": 15.9, "Cl": 30.1}}, "ground_state": {"method": "r²SCAN+rVV10", "program": "our DFT code", "energy_above_hull_meV_per_atom": 35, "magnetic_order": "none"}, "run_times": {"this_property": ["Our DFT code, r²SCAN+rVV10 single point with Bader charges (8 atoms, 192 k-points): 35 s on 4 vCPUs (Intel Xeon)."]}}